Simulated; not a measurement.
{"material": "amorphous Ge₃₅Te₃₄Se₃₁", "family": "selector and phase-change alloys", "design": {"base": "Ge", "second": "Se", "second_percent": 31, "third": "Te", "third_percent": 34, "fourth": null, "fourth_percent": 0}, "nominal_atomic_percent": {"Ge": 35.0, "Se": 31.0, "Te": 34.0}, "method": "One cell of this glass, which learned potentials quenched from the melt and DFT then relaxed. One cell's values scatter about the glass's. The melts were cooled under a load, which was chosen to bring six trial glasses near their measured densities. So fast a quench leaves more disorder than a real glass has, and the composition may really crystallise or unmix. VASP then calculated the cells in r²SCAN+rVV10 at one k-point, without spin. A cell counts as relaxed if no force is over 0.15 eV/Å. A learned potential proposes how the ions follow a strain or a field, and directions in which it slides are pinned. That can leave one cell's modulus a fifth too high. The moduli are Voigt's averages, an upper bound. Neighbours are counted within 0.4 Å of the sum of their covalent radii but not across four-membered rings, and their means are over the atoms. The mean bond length averages each kind of bond's median. The formation energy is from the elements' crystals and molecules, whose runs had their own cutoff and k-meshes, with no correction. The electrons' responses are plain r²SCAN's. The spectrum is of independent electrons on a finer mesh, with the empty bands raised by HSE06's shift. Tauc's line is fitted where α is 100,000 to 400,000 per cm. The index is at 1550 nm, from that spectrum alone. The index leaves out the defects' absorption, below the Tauc gap or under 0.25 eV in r²SCAN. A nearly gapless cell's index can be a fifth from the others'.", "check_against_measurements": {"summary": "Against measurements on chalcogenide films and glasses, this method's mean error, and its root-mean-square error in a change, were: density 3% low and 4% (32 cases, and 1 with no value); Young's modulus 14% low and 20% (32 cases); index 7% high and 11% (18 cases); dielectric constant κ 4% high and 24% (8 cases, and 2 with no value); Tauc gap 22% low and 29% (27 cases). Over amorphous materials of all sorts, they were 1% high and 2% for 50 bond lengths, and 1% high and 13% for 53 coordination numbers. Between like materials the Tauc gap did no better than predicting no change. There were too few cases to judge dielectric constant κ. No formation energy or thermal conductivity was compared.", "properties": {"density": {"bar": "met", "least_change_taken_as_resolved": "10%"}, "Young's modulus": {"bar": "missed, with an error in a change of 20%, against a bar of 13% and 44% for predicting no change", "least_change_taken_as_resolved": "22%"}, "refractive index": {"bar": "missed, with an error in a change of 11%, against a bar of 3.5% and 22% for predicting no change", "least_change_taken_as_resolved": "13%"}, "mean bond length": {"bar": "missed, with an error in a change of 2.7% among films, against a bar of 2% and 22% for predicting no change", "least_change_taken_as_resolved": "4%"}, "mean coordination number": {"bar": "missed, with an error in a change of 13% (15% among films), against a bar of 10% and 69% for predicting no change", "least_change_taken_as_resolved": "17%"}}, "failed": {"Tauc gap, between like materials": "an error in a change of 29%, against a bar of 9% and 24% for predicting no change"}}, "atoms_in_the_cell": {"Ge": 35, "Se": 31, "Te": 34}, "density_g_per_cm3": 5.092, "youngs_modulus_gpa": 24.927, "mean_coordination": 2.7, "mean_bond_length_angstrom": 2.541, "formation_energy_ev_per_atom": -0.063, "bulk_modulus_gpa": 20.14, "shear_modulus_gpa": 9.634, "failures": [], "structure_from_the_learned_potential": {"cubic_cell_side_angstrom": 14.442, "positions_angstrom": {"Ge": [[6.657, 13.945, 8.777], [13.604, 2.639, 5.588], [1.319, 14.299, 6.227], [1.955, 10.749, 0.475], [0.868, 1.211, 13.142], [3.73, 12.591, 2.21], [5.917, 6.784, 9.669], [6.698, 2.758, 8.297], [3.449, 7.321, 3.482], [13.276, 12.71, 0.435], [7.782, 2.121, 11.577], [1.274, 4.995, 1.212], [13.174, 6.641, 5.422], [7.149, 5.327, 13.099], [2.557, 1.889, 6.854], [13.587, 5.944, 9.215], [11.967, 10.339, 5.808], [7.196, 12.626, 1.265], [10.492, 3.866, 13.897], [3.826, 2.881, 0.454], [6.751, 10.453, 9.975], [12.359, 0.059, 11.576], [3.116, 5.469, 11.199], [12.979, 9.552, 2.093], [12.19, 14.1, 7.333], [6.023, 6.121, 5.435], [4.142, 13.791, 8.658], [13.942, 9.368, 8.066], [5.36, 0.133, 4.79], [5.387, 8.327, 6.378], [14.096, 3.309, 12.567], [6.585, 2.079, 0.779], [11.834, 10.705, 10.48], [9.421, 0.046, 3.711], [10.178, 3.324, 3.973]], "Se": [[3.528, 0.3, 3.071], [3.158, 1.59, 12.89], [4.195, 5.173, 4.279], [3.325, 8.847, 5.339], [0.261, 14.194, 11.376], [1.077, 3.743, 6.528], [14.412, 13.582, 8.038], [8.875, 1.933, 13.776], [6.93, 14.371, 11.143], [5.825, 11.794, 3.017], [9.384, 5.581, 12.497], [6.137, 14.229, 14.362], [2.944, 8.679, 14.271], [3.387, 12.536, 14.295], [11.152, 1.424, 2.737], [7.582, 11.821, 8.248], [14.361, 10.387, 5.951], [8.86, 3.053, 9.754], [3.074, 1.43, 9.146], [12.53, 11.956, 2.553], [7.237, 9.555, 5.553], [9.378, 12.666, 2.097], [1.924, 11.143, 2.819], [0.642, 7.278, 7.86], [7.734, 0.732, 7.132], [14.322, 10.831, 13.778], [14.301, 10.611, 10.017], [13.567, 4.648, 0.044], [5.906, 3.494, 12.171], [3.162, 5.229, 14.25], [4.576, 2.355, 5.77]], "Te": [[0.246, 7.399, 12.787], [9.652, 5.142, 1.862], [6.928, 5.162, 1.338], [3.107, 12.103, 10.342], [0.776, 4.103, 10.259], [11.657, 2.258, 7.289], [10.644, 12.619, 5.723], [8.806, 8.704, 0.627], [4.762, 9.05, 8.847], [11.429, 8.947, 14.369], [4.836, 8.455, 1.555], [7.333, 7.678, 3.736], [7.818, 4.646, 6.591], [11.021, 13.334, 9.63], [7.787, 10.911, 13.764], [0.169, 0.414, 1.054], [4.24, 5.158, 8.691], [12.406, 7.099, 11.212], [11.263, 8.491, 4.079], [8.695, 8.976, 10.771], [11.303, 9.227, 8.148], [7.345, 1.751, 3.353], [11.159, 13.163, 13.442], [8.342, 6.903, 8.768], [2.143, 8.037, 10.967], [5.595, 7.235, 12.246], [12.828, 4.384, 3.791], [0.946, 7.119, 2.752], [1.951, 2.856, 2.424], [11.662, 5.45, 7.517], [11.836, 2.642, 11.426], [5.26, 11.315, 11.933], [13.974, 0.322, 4.409], [3.372, 12.677, 6.372]]}}, "structure_relaxed_by_dft": {"cubic_cell_side_angstrom": 14.49, "positions_angstrom": {"Ge": [[6.62, 14.089, 8.866], [13.584, 2.752, 5.523], [1.241, 14.383, 6.259], [1.988, 10.651, 0.499], [0.898, 1.16, 13.092], [3.752, 12.467, 2.353], [5.971, 6.835, 9.737], [6.784, 2.858, 8.433], [3.563, 7.384, 3.567], [13.341, 12.632, 0.26], [7.797, 2.153, 11.653], [1.504, 4.859, 1.222], [13.288, 6.716, 5.31], [7.082, 5.299, 13.105], [2.478, 1.926, 6.861], [13.569, 5.991, 9.182], [12.096, 10.404, 5.705], [7.201, 12.656, 1.336], [10.431, 3.837, 14.111], [3.868, 2.639, 0.392], [6.771, 10.573, 10.027], [12.394, 0.057, 11.463], [3.058, 5.702, 11.166], [13.191, 9.477, 1.89], [12.142, 14.186, 7.178], [6.112, 6.221, 5.65], [4.104, 13.963, 8.787], [13.993, 9.418, 8.111], [5.385, 0.067, 4.969], [5.432, 8.453, 6.503], [14.219, 3.301, 12.554], [6.434, 2.056, 0.912], [11.81, 10.857, 10.384], [9.378, 0.17, 3.846], [10.133, 3.4, 4.03]], "Se": [[3.536, 0.124, 3.24], [3.237, 1.381, 12.875], [4.329, 5.274, 4.407], [3.398, 8.961, 5.384], [0.261, 14.194, 11.324], [1.055, 3.822, 6.423], [14.304, 13.536, 7.951], [8.736, 1.941, 13.934], [7.041, 14.421, 11.224], [5.905, 11.748, 3.125], [9.34, 5.535, 12.64], [6.017, 14.266, 0.064], [3.02, 8.574, 14.389], [3.438, 12.463, 14.487], [11.071, 1.543, 2.731], [7.517, 11.963, 8.257], [0.007, 10.353, 5.972], [8.97, 3.062, 9.862], [2.952, 1.528, 9.189], [12.526, 11.828, 2.316], [7.356, 9.664, 5.745], [9.349, 12.874, 2.172], [1.909, 11.0, 2.854], [0.644, 7.321, 7.933], [7.765, 0.81, 7.242], [0.019, 10.822, 13.676], [14.32, 10.742, 10.012], [13.849, 4.612, 0.062], [5.868, 3.497, 12.079], [3.444, 4.997, 14.314], [4.535, 2.319, 5.805]], "Te": [[0.194, 7.323, 12.709], [9.36, 5.224, 1.934], [6.7, 5.067, 1.261], [3.148, 12.318, 10.562], [0.753, 4.174, 10.212], [11.641, 2.334, 7.231], [10.671, 12.647, 5.505], [8.897, 8.732, 0.732], [4.776, 9.14, 8.971], [11.495, 8.636, 14.385], [4.92, 8.497, 1.624], [7.494, 7.81, 3.967], [7.915, 4.668, 6.681], [10.971, 13.476, 9.513], [7.893, 10.95, 13.891], [0.107, 0.317, 0.917], [4.263, 5.283, 8.673], [12.361, 7.18, 11.151], [11.46, 8.504, 3.957], [8.737, 9.075, 10.826], [11.354, 9.288, 8.032], [7.228, 1.855, 3.441], [11.263, 12.963, 13.188], [8.41, 7.014, 8.87], [2.124, 8.289, 11.038], [5.612, 7.298, 12.291], [12.757, 4.493, 3.695], [1.095, 6.939, 2.807], [2.107, 2.655, 2.401], [11.712, 5.508, 7.393], [11.874, 2.663, 11.544], [5.359, 11.45, 12.061], [14.004, 0.436, 4.368], [3.367, 12.8, 6.496]]}}, "run_times": ["melt and quench on a learned NEP in LAMMPS, and an anneal on PET-MAD-S 1.6, 6 runs (100 atoms): 1,014 to 1,072 s each on 4 vCPUs (AMD EPYC).", "r²SCAN+rVV10 relaxation in VASP, 6 runs (100 atoms): 699 to 2,042 s each on 16 vCPUs (AMD EPYC, Intel Xeon).", "r²SCAN response to a field in VASP, 4 runs (100 atoms): 1,684 to 3,428 s each on 16 vCPUs (AMD EPYC, Intel Xeon).", "r²SCAN+rVV10 force constants in VASP, 4 runs (100 atoms): 414 to 734 s each on 16 vCPUs (AMD EPYC, Intel Xeon).", "r²SCAN+rVV10 elastic constants in VASP, 6 runs (100 atoms): 701 to 1,218 s each on 16 vCPUs (AMD EPYC, Intel Xeon).", "HSE06 levels in VASP, 4 runs (100 atoms): 153 to 242 s each on 16 vCPUs (AMD EPYC, Intel Xeon).", "r²SCAN optical spectrum in VASP, 4 runs (100 atoms): 599 to 816 s each on 16 vCPUs (AMD EPYC)."]}